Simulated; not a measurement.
{"material": "amorphous SiO₂/largely crystalline HfO₂ with an oxide layer of 75% Ti and 25% Tb", "family": "dipole layers between amorphous silica and largely crystalline hafnia", "design": {"dopant": "Tb", "codopant": "Ti", "share": 75}, "added_cations_1e14_per_cm2": {"Tb": 1.81, "Ti": 5.44}, "method": "Learned potentials made this structure. NEP89 quenched the two films, and PET-MAD relaxed them, and then, with every mass set to 25 u, melted the middle of the stack at 5000 K, held it at 3200 K for 4.5 ps, cooled it to 1400 K in 9 ps and then to 100 K, and relaxed it. r²SCAN in our DFT code at 500 eV (PAW, Γ point, dipole correction) then relaxed it for up to 12 steps, towards 0.12 eV/Å. Atoms tagged 0 stayed where the potentials put them, and those tagged 2 moved as one body. The undoped stacks' and crystalline oxides' values were calculated beforehand in our DFT code, with the same PAW files. A threshold shift is the vacuum step of a blank, which is the same stack with a layer of HfO₂, less this stack's. The learned potential is poor for open 4f shells, so it melted Y in place of Tb, and only the DFT relaxation tells the two apart. There Tb is trivalent, with its 4f electrons held in the core, so their levels are left out of the gap.", "check_against_measurements": "This method missed its check: for six elements, differences between mean shifts were 0.32 V off, where 0.25 was allowed and predicting no change gives 0.44. That supports a large change's direction, and not its size. The other quantities are unchecked. No measured shift was compared for Tb. Measured with Ti alone, in other stacks: about +0.25 V for 1 nm of its oxide (Maeng et al., Applied Physics Letters 96, 082905, 2010).", "limits": "There is no silicon channel, gate metal or fixed charge, and the layer was put at the interface by hand. The potentials have no explicit long-range electrostatics. PET-MAD's energies favour large dipoles more than r²SCAN's do, so it probably exaggerates differences between layers. The slab's free faces can set its gap. The melt's height is fixed by an assumed volume for each oxide, which the added thickness mostly repeats.", "note": "This is one small glass. Its step scatters from glass to glass by 0.6 to 1.2 V, depending on the layer, so only the mean of many is a prediction. A state's shares are as our DFT code divides it among the atoms, and another division would give other shares.", "caution": "Some of these results are doubtful; see the notes after them.", "zero_of_the_shifts": "The blank only adds HfO₂ to HfO₂, which should shift nothing, yet its vacuum step lies 0.26 ± 0.05 V from that of the stack with no layer, for an unknown cause. So the zero of these shifts is unsure by about that much, and those from the blank were mostly more negative than the measured ones. This layer's mean shift is negative from the blank and positive from the stack with no layer, so the calculation doesn't show which way it moves a threshold.", "threshold_shift_of_all_cells_V": {"mean": -0.127, "standard_error": 0.06, "cells": 128, "mean_from_the_stack_with_no_layer": 0.138}, "r2SCAN": {"vacuum_step_hafnia_less_silica_eV": -1.547, "slab_gap_eV": 3.264, "highest_filled_state_shares": {"O": 0.96, "Si": 0.0, "Hf": 0.04, "Ti": 0.0, "Tb": 0.0}, "lowest_empty_state_shares": {"O": 0.19, "Si": 0.0, "Hf": 0.04, "Ti": 0.77, "Tb": 0.0}, "threshold_shift_V": 0.195, "largest_force_left_eV_per_angstrom": 0.063, "dopants": {"Tb": {"effective_coordination_number": 5.05, "oxygen_bond_angstrom": 2.263, "share_of_its_oxygens_on_Si": 0.42, "share_of_its_oxygens_on_Hf": 0.5}, "Ti": {"effective_coordination_number": 4.2, "oxygen_bond_angstrom": 1.867, "share_of_its_oxygens_on_Si": 0.35, "share_of_its_oxygens_on_Hf": 0.52}}, "Si_O_Si_bridges": 42, "oxygens_on_one_Si": 12, "O_O_bonds": 0}, "structure_from_the_learned_potentials": {"cell_angstrom": [10.5, 10.5, 29.0], "elements": "O O O O Si O O Si O Si O Si O O O O O Si Si O O Si Si Si O Si O O O Si O O O Si Si O O O Si O Si O O Si O Si O O Si O O O O O Si O O O O O O Si O Si Si O O O Si O O Si O O Hf O O O O O Hf O Hf Hf O O O Hf Hf O Hf Hf O O Hf Hf O O O O O O O O O Hf O O Hf Hf O O O O O O O Hf O O O Hf Hf Hf O Hf Hf O O O Hf O O O Hf O O O Hf O Hf O Hf O O Ti Ti O O O Ti O O Ti Tb O O O Ti O O O Ti O O O Tb", "tags": "11101010110011101010101001111111010100000111000000000001100111001111000111221212221211212222211111112212122121221211212111211122221221122111212211111111111111111111111", "positions_angstrom": [[1.888, 2.038, 13.898], [7.662, 8.143, 9.909], [4.462, 2.448, 12.067], [5.884, 2.443, 5.658], [4.158, 1.259, 11.047], [0.564, 1.267, 5.574], [2.834, 5.66, 14.762], [8.22, 1.629, 8.459], [9.174, 6.142, 9.347], [4.526, 5.233, 10.406], [4.979, 0.571, 7.424], [3.121, 4.092, 7.841], [7.475, 0.663, 14.074], [0.787, 9.36, 9.83], [6.324, 8.998, 14.926], [8.508, 2.124, 5.419], [9.121, 10.085, 10.852], [9.2, 8.319, 6.036], [1.817, 8.363, 9.15], [8.0, 7.351, 5.43], [5.38, 0.675, 10.105], [5.835, 0.018, 8.677], [8.407, 8.657, 11.259], [1.862, 1.843, 8.936], [3.276, 1.653, 5.79], [4.561, 7.926, 9.101], [7.994, 2.369, 9.978], [3.517, 4.838, 9.209], [8.446, 4.728, 11.285], [1.895, 6.28, 11.513], [9.325, 7.356, 11.666], [1.858, 6.989, 10.034], [7.012, 6.582, 7.707], [9.509, 5.889, 10.926], [3.934, 6.487, 6.328], [3.322, 8.916, 9.431], [9.583, 1.3, 7.655], [5.411, 6.386, 5.634], [4.66, 1.943, 6.608], [0.157, 7.94, 5.386], [6.974, 6.236, 6.106], [0.707, 0.197, 12.167], [3.09, 1.85, 9.95], [0.592, 2.487, 14.87], [1.915, 0.639, 7.844], [9.534, 1.0, 6.052], [1.792, 3.168, 7.973], [2.84, 7.321, 5.469], [8.152, 7.243, 8.667], [7.395, 0.229, 8.27], [2.162, 9.77, 5.583], [4.149, 7.168, 7.77], [7.429, 4.682, 5.787], [3.195, 5.057, 6.553], [1.643, 8.293, 5.966], [7.194, 2.917, 12.49], [4.958, 6.8, 10.204], [9.048, 9.944, 5.785], [7.467, 2.858, 7.7], [0.509, 5.387, 11.388], [5.886, 4.321, 10.588], [7.56, 9.539, 14.011], [4.41, 3.12, 7.698], [1.981, 0.748, 6.199], [7.358, 3.547, 11.004], [0.537, 1.477, 9.876], [5.725, 8.93, 8.702], [3.483, 0.101, 12.014], [7.337, 3.072, 6.092], [9.196, 7.953, 7.639], [1.437, 8.235, 7.563], [0.16, 0.081, 10.656], [5.721, 2.99, 17.941], [4.108, 0.492, 19.359], [2.204, 0.405, 23.186], [0.452, 6.804, 23.61], [5.555, 4.68, 14.432], [2.208, 9.652, 21.601], [7.503, 8.45, 19.752], [5.705, 9.659, 21.598], [9.203, 0.406, 23.184], [5.705, 7.132, 21.799], [9.211, 9.814, 19.434], [5.704, 0.409, 23.182], [9.36, 5.968, 17.941], [7.416, 3.226, 19.888], [5.704, 1.882, 21.792], [7.514, 1.903, 18.19], [7.456, 8.246, 22.082], [7.455, 4.363, 23.555], [5.704, 5.658, 23.186], [0.456, 2.991, 22.084], [3.956, 4.363, 23.558], [5.971, 0.384, 17.605], [7.649, 7.053, 17.95], [0.458, 1.867, 18.162], [2.156, 3.218, 17.968], [2.365, 8.333, 18.211], [0.489, 5.721, 19.757], [0.921, 7.508, 16.05], [0.454, 4.361, 23.555], [9.205, 7.127, 21.789], [0.468, 0.471, 19.652], [7.458, 6.806, 23.608], [9.366, 8.486, 17.779], [7.455, 2.996, 22.081], [2.204, 7.124, 21.795], [0.391, 8.451, 19.903], [3.953, 8.244, 22.085], [9.196, 4.567, 19.451], [7.455, 9.614, 23.556], [0.453, 9.611, 23.552], [7.466, 0.521, 19.694], [2.205, 1.874, 21.794], [9.22, 3.127, 18.041], [4.075, 8.488, 19.947], [3.952, 6.804, 23.614], [5.531, 4.433, 19.416], [9.206, 1.877, 21.794], [3.911, 3.321, 19.994], [3.94, 5.906, 19.823], [2.181, 4.511, 19.571], [3.954, 2.995, 22.083], [2.669, 4.569, 16.424], [4.664, 5.328, 17.52], [2.327, 9.925, 19.466], [2.204, 5.655, 23.187], [5.704, 4.41, 21.6], [3.954, 1.554, 23.61], [3.956, 9.613, 23.559], [4.078, 1.522, 17.434], [7.453, 1.556, 23.607], [9.202, 9.655, 21.598], [4.083, 0.248, 15.911], [5.78, 9.768, 19.402], [9.205, 4.404, 21.597], [0.454, 1.553, 23.613], [1.738, 9.472, 14.431], [0.524, 7.164, 18.273], [0.469, 3.205, 19.922], [9.204, 5.657, 23.181], [5.521, 8.203, 17.843], [0.455, 8.241, 22.081], [2.207, 4.403, 21.602], [2.174, 0.661, 17.829], [5.009, 9.214, 16.116], [5.986, 4.433, 16.094], [7.006, 5.905, 16.49], [9.689, 2.572, 14.054], [1.012, 3.867, 15.564], [2.128, 0.268, 13.23], [7.399, 8.994, 12.475], [1.924, 7.214, 12.817], [7.868, 2.397, 14.104], [3.824, 3.795, 13.544], [0.409, 1.366, 16.032], [9.202, 0.599, 17.797], [7.24, 5.7, 19.345], [3.861, 7.106, 18.463], [8.955, 9.104, 14.644], [7.245, 2.96, 15.783], [3.758, 8.01, 15.646], [2.214, 7.47, 14.728], [2.218, 5.906, 17.927], [3.973, 3.129, 15.91], [3.344, 5.293, 11.648], [10.446, 9.61, 15.935]]}, "structure_after_r2SCAN": {"cell_angstrom": [10.5, 10.5, 29.0], "elements": "O O O O Si O O Si O Si O Si O O O O O Si Si O O Si Si Si O Si O O O Si O O O Si Si O O O Si O Si O O Si O Si O O Si O O O O O Si O O O O O O Si O Si Si O O O Si O O Si O O Hf O O O O O Hf O Hf Hf O O O Hf Hf O Hf Hf O O Hf Hf O O O O O O O O O Hf O O Hf Hf O O O O O O O Hf O O O Hf Hf Hf O Hf Hf O O O Hf O O O Hf O O O Hf O Hf O Hf O O Ti Ti O O O Ti O O Ti Tb O O O Ti O O O Ti O O O Tb", "tags": "11101010110011101010101001111111010100000111000000000001100111001111000111221212221211212222211111112212122121221211212111211122221221122111212211111111111111111111111", "positions_angstrom": [[1.938, 2.041, 13.676], [7.659, 8.158, 9.875], [4.534, 2.332, 12.003], [5.884, 2.443, 5.658], [4.171, 1.178, 10.99], [0.564, 1.267, 5.574], [2.909, 5.62, 14.564], [8.22, 1.629, 8.459], [9.152, 6.118, 9.334], [4.55, 5.252, 10.363], [4.979, 0.571, 7.424], [3.121, 4.092, 7.841], [7.566, 0.585, 13.99], [0.802, 9.355, 9.826], [6.427, 8.876, 14.801], [8.508, 2.124, 5.419], [9.14, 10.088, 10.836], [9.2, 8.319, 6.036], [1.828, 8.366, 9.132], [8.0, 7.351, 5.43], [5.426, 0.645, 10.102], [5.835, 0.018, 8.677], [8.425, 8.656, 11.205], [1.862, 1.843, 8.936], [3.276, 1.653, 5.79], [4.569, 7.935, 9.087], [8.032, 2.376, 9.962], [3.535, 4.851, 9.185], [8.448, 4.722, 11.295], [1.9, 6.259, 11.422], [9.339, 7.358, 11.62], [1.855, 6.954, 9.947], [7.012, 6.582, 7.707], [9.507, 5.879, 10.908], [3.934, 6.487, 6.328], [3.328, 8.917, 9.432], [9.583, 1.3, 7.655], [5.411, 6.386, 5.634], [4.66, 1.943, 6.608], [0.157, 7.94, 5.386], [6.974, 6.236, 6.106], [0.735, 0.152, 12.163], [3.113, 1.817, 9.919], [0.612, 2.478, 14.6], [1.915, 0.639, 7.844], [9.534, 1.0, 6.052], [1.792, 3.168, 7.973], [2.84, 7.321, 5.469], [8.152, 7.243, 8.667], [7.395, 0.229, 8.27], [2.162, 9.77, 5.583], [4.149, 7.168, 7.77], [7.429, 4.682, 5.787], [3.195, 5.057, 6.553], [1.643, 8.293, 5.966], [7.164, 2.855, 12.402], [4.974, 6.816, 10.194], [9.048, 9.944, 5.785], [7.467, 2.858, 7.7], [0.514, 5.371, 11.342], [5.898, 4.33, 10.554], [7.624, 9.467, 13.872], [4.41, 3.12, 7.698], [1.981, 0.748, 6.199], [7.368, 3.548, 10.959], [0.552, 1.48, 9.89], [5.725, 8.931, 8.672], [3.502, -0.013, 11.905], [7.337, 3.072, 6.092], [9.196, 7.953, 7.639], [1.437, 8.235, 7.563], [0.181, 0.074, 10.654], [5.7, 2.777, 17.653], [4.106, 0.304, 19.008], [2.219, 0.186, 22.85], [0.467, 6.584, 23.275], [5.648, 4.549, 14.177], [2.223, 9.432, 21.266], [7.518, 8.26, 19.455], [5.72, 9.44, 21.263], [9.218, 0.187, 22.848], [5.72, 6.912, 21.464], [9.216, 9.638, 19.117], [5.719, 0.189, 22.847], [9.361, 5.797, 17.638], [7.433, 3.026, 19.544], [5.719, 1.662, 21.457], [7.529, 1.75, 17.818], [7.47, 8.026, 21.746], [7.47, 4.144, 23.22], [5.719, 5.439, 22.851], [0.471, 2.772, 21.748], [3.971, 4.143, 23.223], [5.942, 0.158, 17.252], [7.663, 6.902, 17.662], [0.479, 1.705, 17.865], [2.224, 3.02, 17.644], [2.376, 8.155, 17.935], [0.496, 5.519, 19.438], [0.938, 7.388, 15.822], [0.469, 4.142, 23.22], [9.22, 6.908, 21.454], [0.474, 0.288, 19.339], [7.472, 6.586, 23.273], [9.358, 8.317, 17.478], [7.47, 2.776, 21.746], [2.219, 6.905, 21.46], [0.389, 8.261, 19.581], [3.968, 8.024, 21.75], [9.194, 4.39, 19.124], [7.47, 9.394, 23.221], [0.468, 9.391, 23.217], [7.472, 0.333, 19.317], [2.22, 1.655, 21.459], [9.242, 2.953, 17.726], [4.092, 8.306, 19.635], [3.967, 6.585, 23.278], [5.542, 4.242, 19.11], [9.221, 1.658, 21.459], [3.922, 3.127, 19.668], [3.968, 5.726, 19.514], [2.199, 4.324, 19.258], [3.969, 2.775, 21.748], [2.716, 4.466, 16.161], [4.693, 5.149, 17.227], [2.328, 9.749, 19.149], [2.219, 5.435, 22.852], [5.719, 4.19, 21.265], [3.969, 1.335, 23.274], [3.971, 9.393, 23.224], [4.034, 1.405, 17.108], [7.468, 1.336, 23.272], [9.217, 9.435, 21.263], [4.108, 0.19, 15.541], [5.792, 9.587, 19.092], [9.22, 4.185, 21.262], [0.469, 1.333, 23.278], [1.828, 9.409, 14.336], [0.524, 6.978, 17.97], [0.505, 3.008, 19.588], [9.219, 5.438, 22.846], [5.564, 8.032, 17.586], [0.47, 8.021, 21.746], [2.222, 4.184, 21.267], [2.148, 0.449, 17.48], [5.075, 9.187, 15.912], [6.02, 4.313, 15.842], [7.028, 5.786, 16.188], [9.719, 2.581, 13.773], [1.024, 3.854, 15.305], [2.21, 0.22, 13.16], [7.345, 8.977, 12.352], [1.954, 7.241, 12.681], [7.92, 2.329, 13.952], [3.823, 3.734, 13.354], [0.419, 1.328, 15.727], [9.245, 0.42, 17.456], [7.252, 5.501, 19.023], [3.891, 6.964, 18.169], [9.046, 8.982, 14.383], [7.311, 2.825, 15.649], [3.807, 7.933, 15.539], [2.282, 7.421, 14.572], [2.244, 5.747, 17.658], [4.004, 3.021, 15.616], [3.34, 5.282, 11.576], [10.488, 9.536, 15.738]]}, "notes_on_the_results": {"known_limit": "Where our DFT code holds a lanthanide's 4f shell in the core, it uses pslibrary's PAW files with an added f projector. That projector was set by agreement with VASP, so a repeat in VASP isn't wholly independent. "}, "run_times": ["melt and quench of 2 cells with the learned potential PET-MAD, 64 runs (167 atoms): 2,082 to 5,155 s each on 4 vCPUs (AMD EPYC, Intel Xeon).", "r²SCAN relaxation in our DFT code, 128 runs (167 atoms): 120 to 1,335 s each on 16 vCPUs (AMD EPYC, Intel Xeon).", "HSE06 single point in our DFT code, 4 runs (167 atoms): 457 to 1,070 s each on 16 vCPUs (AMD EPYC, Intel Xeon)."]}